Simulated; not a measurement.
{"formula": "MgMn5Ti(PO4)6", "space_group": "P1", "property": "refractive index and optical absorption", "method": {"name": "r²SCAN+U by independent particles, moved to HSE06's gap, without excitons, local fields, phonons or spin–orbit coupling", "program": "dft", "known_error": "We have no test on magnets, and in our tests on 54 other crystals with direct gaps over 1.2 eV, it missed the refractive index measured below the gap by 3% on average."}, "notes": ["HSE06 can hold up moments and open a false gap in a compound that is really a metal, as many with one d electron or a mixed valence are.", "The onsets share the error of HSE06's gap. In our tests on 44 magnetic insulators of 3d metals, HSE06 missed the measured gap, mostly an edge of absorption, by 0.7 eV on average, and was usually too wide.", "Coordinates of k are in the reciprocal axes of the conventional cell.", "The remaining notes are on the crystal's structure and ground state.", "In our tests on oxides of divalent Mn or Ni, the gap in r²SCAN with a U was mostly too narrow, by up to 1.8 eV.", "r²SCAN+U can choose the wrong magnetic order, or give one to a crystal that really has none."], "caution": "Some of these results are doubtful; see the notes after them.", "values": {"refractive_index_at_long_wavelengths": 1.78, "electronic_permittivity": 3.19, "refractive_index_at_589_nm": 1.86, "refractive_index_at_589_nm_by_polarisation": {"at 27° from b": 1.79, "at 17° from a": 1.89, "at 34° from c": 1.9}, "birefringence_at_long_wavelengths": 0.089, "birefringence_at_589_nm": 0.108, "abbe_number": null, "onset_of_direct_absorption_at_1_per_μm_eV": 1.71, "onset_above_band_gap_eV": 0.08, "onset_of_direct_absorption_at_10_per_μm_eV": 4.08, "direct_absorption_at_589_nm_per_μm": 0, "efficiency_of_an_ideal_solar_cell_0.5_μm_thick_by_direct_absorption_percent": 13.9}, "structure": {"cell": {"a": 8.461, "b": 8.688, "c": 8.696, "alpha": 60.55, "beta": 59.08, "gamma": 62.25}, "sites": [["Mg", "1a", 0.0022, 0.002, -0.0014], ["Mn", "1a", 0.2102, 0.9625, 0.2299], ["Mn", "1a", 0.262, 0.5867, 0.8907], ["Mn", "1a", 0.3214, 0.2861, 0.4979], ["Mn", "1a", 0.7524, 0.138, 0.3749], ["Mn", "1a", 0.8007, 0.7804, 0.0148], ["Ti", "1a", 0.6885, 0.4967, 0.7118], ["P", "1a", 0.0043, 0.3936, 0.8866], ["P", "1a", -0.0075, 0.1019, 0.6124], ["P", "1a", 0.4872, 0.8823, 0.822], ["P", "1a", 0.4916, 0.5834, 0.4236], ["P", "1a", 0.5236, 0.1782, 0.1189], ["P", "1a", 1.0024, 0.6789, 0.3076], ["O", "1a", 0.0265, 0.5273, 0.9358], ["O", "1a", -0.0128, 0.919, 0.7864], ["O", "1a", 0.1817, 0.53, 0.3277], ["O", "1a", 0.1893, 0.3302, 0.7326], ["O", "1a", 0.1817, 0.1285, 0.5609], ["O", "1a", 0.2799, 0.9434, 0.9565], ["O", "1a", 0.3032, 0.7202, 0.4143], ["O", "1a", 0.3598, 0.1218, 0.1617], ["O", "1a", 0.4916, 0.7155, 0.7938], ["O", "1a", 0.492, 0.5454, 0.6192], ["O", "1a", 0.5097, 0.3722, 0.961], ["O", "1a", 0.5195, 0.3938, 0.4229], ["O", "1a", 0.539, 0.0322, 0.6307], ["O", "1a", 0.5165, 0.2004, 0.2887], ["O", "1a", 0.6268, 0.8231, 0.9163], ["O", "1a", 0.6687, 0.6441, 0.2611], ["O", "1a", 0.7209, 0.0407, 0.0596], ["O", "1a", 0.8198, 0.629, 0.4656], ["O", "1a", 0.8381, 0.4929, 0.8138], ["O", "1a", 0.8265, 0.2626, 0.6781], ["O", "1a", 0.9767, 0.8748, 0.29], ["O", "1a", 0.9743, 0.0907, 0.4532], ["O", "1a", 0.9526, 0.2241, 0.062], ["O", "1a", 1.0101, 0.7168, 0.1053]], "relaxed_in": "r²SCAN+U (U = 1.7 eV on Mn and 1.4 eV on Ti)", "starting_structure": "a calculated one from the Materials Project"}, "ground_state": {"method": "r²SCAN+U", "program": "dft", "energy_above_hull_meV_per_atom": 43, "magnetic_order": "ferrimagnetic", "kind_of_order_is_decided_in_this_method": false}, "notes_on_the_results": {"notes": ["Every transition is moved up by 1.32 eV, which makes the least direct gap 1.67 eV, as in HSE06. The band gap in HSE06 is 1.63 eV, and without phonons nothing is absorbed between the two.", "The transition across r²SCAN+U's least direct gap, at the zone-boundary point k = (0.5, 0, 0.5), is forbidden or nearly so: its Kane energy 2|p|²/m is under 0.01 eV. No transition at that point up to 3.0 eV higher has a mean Kane energy of 1 eV.", "Some polarisation reaches 1 per μm at 1.68 eV, but from 1.84 to 2.23 eV none does, and only at 2.57 eV do they all. The first polarisation lies at 15° from c and the last at 21° from b, 37° apart. In between, the strongest absorption falls back to 0.00 per μm, at 1.98 eV.", "Up to 9 eV, the mean ε₂, smoothed by 0.1 eV, has 6 peaks, of which the lowest in energy and the most prominent are 0.18 at 1.8 eV, 0.75 at 2.6 eV, 0.77 at 3.5 eV and 1.5 at 5.6 eV.", "The mean index rises by 0.2766 from 656 to 486 nm, for an Abbe number of 3.1, which doesn't count, since the crystal absorbs at or near those wavelengths.", "The mean indices, the absorption, its onsets and the efficiency are from n and k averaged over the three principal polarisations, whose permittivities are the eigenvalues of the complex tensor. The electronic permittivity is the mean of those eigenvalues in the static limit, and so needn't be the mean index squared.", "Sunlight (AM1.5G) offers 24.5 mA/cm² above the band gap of 1.63 eV, of which a film 500 nm thick on a mirror, with no reflection at its front, absorbs 11.4. With only the radiative loss of a perfect absorber with that gap, a film's efficiency would be 13.9%. That is as uncertain as the absorption near the edge.", "The shift exceeds the gap that it corrects, so the strength of the absorption near the edge is uncertain. Where that absorption is strong, the index is uncertain too, even at long wavelengths. In a magnet one shift for all transitions is crude, and those within an ion's own shell, which colour many such crystals, are missing.", "A weaker band lies below the main absorption, and the onset at 1 per μm may be either's.", "The remaining notes are on the crystal's structure and ground state.", "The crystal's relaxation moved far from the starting structure.", "The magnetic order is undecided, since the lowest states are too close to rank with confidence."]}, "run_times": {"this_property": ["HSE06 single point with band energies (37 atoms, 3×3×3 k-mesh, bands at 9 k-points, spin-polarised): 2.4 min on 32 vCPUs (AMD EPYC).", "r²SCAN+U single point with independent-particle optics (37 atoms, 144 k-points, 72-point k-mesh for the optics, 274 bands, k·p interpolation between the k-points, spin-polarised): 5.5 min on 16 vCPUs (AMD EPYC).", "r²SCAN+U single point with independent-particle optics (37 atoms, 144 k-points, 1 k-point for the optics, 72 empty bands, spin-polarised): 5.8 min on 16 vCPUs (AMD EPYC).", "Together these used 4.3 vCPU-hours."]}}